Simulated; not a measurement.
{"formula": "Cr5O12", "space_group": "Pbcn", "property": "effective masses", "method": {"name": "r²SCAN+U without spin–orbit coupling or phonons, as the bare bands' conductivity masses, averaged over each edge's carriers at 300 K", "program": "The DFT code and BoltzTraP2 26.3.1"}, "notes": ["A carrier's mass is the harmonic mean over directions.", "The distance to the next band is the least at one k-point, among the states within 0.1 eV of the edge.", "The moments are held in their order, which a real crystal may have lost at 300 K. Another order, even of nearly the same energy, can halve or double a heavy mass.", "Values are capped at 50 mₑ. A heavier mass is only rough, and the interpolation's noise can make it far too light.", "These masses can depend strongly on the U, and with the same U two codes differed by a quarter in one of our tests. Real carriers in such a crystal may hop as small polarons, which are left out.", "The remaining notes are on the crystal's structure and ground state.", "In our tests on oxides, the gap in r²SCAN with a U missed measured ones by 0.5 eV on average, and was about as often too wide as too narrow.", "r²SCAN+U can choose the wrong magnetic order, or give one to a crystal that really has none."], "caution": "Some of these results are doubtful; see the notes after them.", "structure": {"cell": {"a": 12.022, "b": 8.213, "c": 8.19}, "sites": [["Cr", "4c", 0, 0.1054, 0.25], ["Cr", "8d", 0.0869, 0.2521, 0.6101], ["Cr", "8d", 0.172, 0.3892, 0.9743], ["O", "8d", 0.0707, 0.2241, 0.3758], ["O", "8d", 0.0794, 0.2753, 0.8544], ["O", "8d", 0.0798, 0.0138, 0.6421], ["O", "8d", 0.0998, 0.4863, 0.5916], ["O", "8d", 0.2465, 0.4926, 0.8598], ["O", "8d", 0.2477, 0.2294, 0.589]], "relaxed_in": "r²SCAN+U (U = 1 eV on Cr)", "starting_structure": "a calculated one from the Materials Project"}, "values": {"electron_mass_mₑ": 9.6, "electron_masses_by_direction_mₑ": {"along c": 4.5, "along b": 14, "along a": "over 50"}, "electron_density_of_states_mass_mₑ": 7.2, "effective_density_of_conduction_states_at_300_K_per_cm3": 4.8e+20, "conduction_bottom_at": "Γ", "distance_to_the_next_conduction_band_of_its_spin_eV": 0.0, "hole_mass_mₑ": 24, "hole_masses_by_direction_mₑ": {"along c": 22, "along a": 24, "along b": 28}, "hole_density_of_states_mass_mₑ": 12, "effective_density_of_valence_states_at_300_K_per_cm3": 1.1e+21, "valence_top_at": "Γ", "distance_to_the_next_valence_band_of_its_spin_eV": 0.0}, "ground_state": {"method": "r²SCAN+U", "program": "dft", "energy_above_hull_meV_per_atom": 15, "magnetic_order": "antiferromagnetic"}, "notes_on_the_results": {"notes": ["Electrons, whose edge lies at Γ: 4.48 mₑ along c, 14.4 along b and 52 along a, with a harmonic mean of 9.63. Their density-of-states mass, with all bands and valleys, is 7.16 mₑ. At the edge's own wavevector, the next band of its spin lies 0.03 eV higher. Among the states within 0.1 eV of the edge, that vertical distance falls to zero.", "A check of the slopes at some points suggests that the interpolation makes the holes about 13% too heavy.", "The remaining notes are on the crystal's structure and ground state.", "The crystal lies 15 meV per atom above another structure of this formula, one from the Materials Project in space group Pbcn too but with its atoms arranged differently."], "on_the_method": {"known_error": "We have no test on magnets or on bands as narrow as its electrons' and holes', whose masses depend strongly on the functional and the U, and whose real carriers often hop as small polarons."}}, "run_times": {"this_property": ["r²SCAN+U single point with band energies, 7 runs (68 atoms, 75 k-points, spin-polarised): from 3.0 min (bands at 25 k-points) to 7.2 min (bands at 70 k-points) on 16 vCPUs (AMD EPYC), summing to 35 min.", "BoltzTraP2, band interpolation and Boltzmann transport (68 atoms, 52 bands, 205 irreducible k-points): 9 s on 4 vCPUs (AMD EPYC).", "Together these used 9.4 vCPU-hours."]}}